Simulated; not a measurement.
{"formula": "CaCO3", "space_group": "Pnma", "property": "relaxed structure and ground state", "method": {"name": "r²SCAN+D4", "program": "dft", "in_general": "The crystal is relaxed with density functional theory in a plane-wave PAW code, using r²SCAN+D4, with spin. That is r²SCAN, a meta-GGA functional, with the D4 correction for dispersion forces. DFT starts from a learned potential's guess (PET-MAD or PET-OMat) where that lies near the starting structure, and from the starting structure too where the guess goes far. A few collinear magnetic orders are tried wherever a moment survives, and the relaxation keeps the starting symmetry unless such an order lowers it. All this is at 0 K, for perfectly ordered crystals, without zero-point energy, spin–orbit coupling or a Hubbard U. D4 adds an attraction between pairs of atoms, whose strength goes by their elements, their numbers of neighbours and their estimated charges, and a term for triples. For many elements the pairs' strength can change abruptly with the number of neighbours, which put steps of up to 40 meV per atom in the energies of their measured crystals as we scaled the cells. Such steps turned up with Be, Na, Mg, K, Ca, Cr, Mn, Fe, Co, Ni, Rb, Sr, Tc, Ru, Pd, In, Sn, Cs, Ba, Eu, Re, Os, Tl and Pb, though seldom with some of them. Smaller ones, of up to about 7 meV per atom, also turned up with some of the other elements, most often Mo and W."}, "notes": ["The dispersion term of r²SCAN+D4 can change abruptly with an atom's number of neighbours. As we scaled measured crystals' cells, this put steps of up to 25 meV per atom in the energies of some with Ca. We didn't check this crystal or its elements' references for such a step. One could make its cell and energy wrong."], "values": {"volume_Å3_per_atom": 11.09, "density_g_per_cm3": 3.0, "formation_energy_eV_per_atom": -2.462, "band_gap_eV": 4.89, "least_direct_gap_eV": 4.89, "magnetic_order": "none"}, "structure": {"cell": {"a": 5.668, "b": 4.945, "c": 7.915}, "sites": [["Ca", "4c", 0.2401, 0.25, 0.0848], ["C", "4c", 0.0873, 0.25, 0.7373], ["O", "4c", 0.0984, 0.25, 0.576], ["O", "8d", 0.089, 0.0254, 0.8195]], "relaxed_in": "r²SCAN+D4", "starting_structure": "a measured one from the Crystallography Open Database", "before_relaxation": {"space_group": "Pnma", "cell": {"a": 5.743, "b": 4.962, "c": 7.969}, "sites": [["Ca", "4c", 0.2401, 0.25, 0.085], ["C", "4c", 0.0824, 0.25, 0.7381], ["O", "4c", 0.0945, 0.25, 0.5776], ["O", "8d", 0.0873, 0.025, 0.8199]]}}, "measured": ["Measured at an unlisted temperature: a = 5.743 Å, b = 4.962 Å and c = 7.969 Å (Caspi et al., Acta Crystallographica B, 2005; COD 2100187). The relaxed volume is 2.3% smaller. In the measured cell, the relaxed fractional coordinates put every atom within 0.03 Å of its measured place."], "notes_on_the_results": {"notes": ["Relaxed CaCO₃: space group Pnma, 20 atoms in the primitive cell, 11.09 Å³ per atom, 3.00 g/cm³", "Neighbours: Ca has 9 O at 2.40 to 2.64 Å. C has 3 O (1 at 1.28 and 2 at 1.29 Å). O1 has 1 C at 1.28 Å and 3 Ca (1 at 2.40 and 2 at 2.64 Å). O2 has 1 C at 1.29 Å and 3 Ca (1 at 2.43, 1 at 2.50 and 1 at 2.53 Å). The shortest Ca–C distance is 2.88 Å and Ca–Ca 3.86 Å.", "Formation energy: −2.462 eV per atom, from fcc Ca (space group Fm-3m), graphite (space group P6_3/mmc) and O₂ molecules.", "Magnetism: no moments survive from a start with parallel spins.", "Band gap (r²SCAN+D4): 4.89 eV, direct, at Γ. The valence bands are as high at a point near k = (0.4, 0, 0), to within 0.01 eV. Here k is in the reciprocal axes of the conventional cell."]}, "run_times": {"this_calculation": ["r²SCAN+D4 single point, 2 runs (20 atoms): 10 s (180 k-points) and 20 s (54 k-points, spin-polarised) on 4 vCPUs (AMD EPYC).", "r²SCAN+D4 relaxation (20 atoms, 54 k-points, 8 steps): 36 s on 16 vCPUs (AMD EPYC).", "r²SCAN+D4 single point with band energies (20 atoms, 54 k-points, bands at 72 k-points): 10 s on 16 vCPUs (AMD EPYC).", "r²SCAN+D4 single point with band energies (20 atoms, 54 k-points, bands at 11 k-points): 7 s on 4 vCPUs (AMD EPYC).", "Together these used 15 vCPU-minutes."]}}